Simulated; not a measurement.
{"formula": "CaTa2O6", "space_group": "Pm-3", "property": "surface energy and band edges", "of": {"face": "(1 0 0)", "terminations": ["half a plane of CaO2, with 2 O at 1.71 Å beneath it as cut", "half a plane of CaO2, with 2 O at 1.71 Å beneath it as cut"]}, "method": {"name": "r²SCAN on a slab, with HSE06 for the band edges that are marked so", "program": "dft", "known_error": "In our tests on ten faces, ionisation energies were on average 0.4 eV off in HSE06 and 0.8 in r²SCAN, and up to 1.1 and 1.7 too low (MgO), and seven faces' affinities 0.3 and 0.4 eV off on average, and up to 0.9 and 1.2; the surface energy is untested."}, "notes": ["The band edges are the crystal's own, and leave out the face's states in the gap, which either side may hold.", "The cut leaves half of one plane on each side, and a face that ends in a whole plane can have very different values.", "The cut breaks 16.5 Ca–O (2.35 to 2.78 Å) and 6.6 Ta–O (1.97 Å) bonds per nm², for the two new faces together.", "The slab's two sides end in the same planes, but their atoms may lie differently, so its energy and stress are their means, and any pair of numbers has one for each.", "The slab is bare and stoichiometric. A learned potential (PET-OMat) chose its cut and starting positions, from which r²SCAN relaxed it, with its middle held. A reconstruction may have been missed.", "The remaining notes are on the crystal's structure and ground state.", "A real form can lie above another if it is made at high pressure or temperature. DFT can also misrank two forms, as r²SCAN puts rutile above anatase, and hcp Co above bcc.", "The gap in r²SCAN is typically 20 to 30% too narrow, by our tests.", "With spin–orbit coupling a gap in r²SCAN is usually too narrow, so it needn't be nearer the real one than the gap without."], "caution": "Some of these results are doubtful; see the notes after them.", "values": {"mean_surface_energy_J_per_m2": null, "ionisation_energy_eV": [7.08, 7.0], "electron_affinity_eV": [4.08, 4.0], "ionisation_energy_hse06_eV": [7.84, 7.79], "electron_affinity_hse06_eV": [3.85, 3.8], "filled_surface_states_above_valence_top_eV": 0.24, "mean_tensile_surface_stress_averaged_over_directions_N_per_m": 1.7, "outer_atoms_move_out_from_slab_middle_A": [{"Ca": -0.38, "O": 0.07}, {"Ca": -0.35, "O": 0.06}]}, "structure": {"cell": {"a": 7.781}, "sites": [["Ca", "1a", 0, 0, 0], ["Ca", "3c", 0, 0.5, 0.5], ["Ta", "8i", 0.2508, 0.2508, 0.2508], ["O", "12j", 0, 0.2226, 0.2747], ["O", "12k", 0.5, 0.2895, 0.2173]], "relaxed_in": "r²SCAN", "starting_structure": "a calculated one from the Materials Project", "slab": {"atoms": 108, "thickness_A": 23.3, "surface_cell": {"a": 7.78, "b": 7.78, "gamma": 90.0}}}, "ground_state": {"method": "r²SCAN", "program": "dft", "energy_above_hull_meV_per_atom": 87, "magnetic_order": "none"}, "notes_on_the_results": {"notes": ["Relaxed in a learned potential, the crystal would itself distort in this face's cell. That may have lowered the surface energy by up to 0.12 J/m², so it isn't given as a value. The slab's free planes may have distorted too, so its other values are less sure.", "The surface energy isn't converged with thickness: a thinner slab gives 1.28 J/m².", "The surface stress isn't converged with thickness: a thinner slab gives 0.7 N/m.", "The values leave out spin–orbit coupling, which takes the crystal's gap from 3.00 to 2.86 eV, and can move both band edges.", "Another cut of this face gives 1.2 J/m², as the mean of its two sides.", "The remaining notes are on the crystal's structure and ground state.", "The crystal lies 87 meV per atom above another structure of this formula, a measured one (COD 9012587) in space group Pnma.", "The ground state's band edges weren't searched for again with spin–orbit coupling, so its gap with that may be too wide."]}, "run_times": {"this_property": ["The learned potential PET-OMat, first guess at the structure, which DFT may not use (36 atoms): 7 s on 4 vCPUs (Intel Xeon).", "The learned potential PET-OMat, screening and relaxations of candidate slabs, 4 runs: from 3.5 min (at most 128 atoms, 1 face) to 9.8 min (at most 200 atoms, 3 faces) on 16 vCPUs, summing to 26 min.", "r²SCAN single point, 13 runs (cell with vacuum): from 22 s (72 atoms, 4 k-points) to 1.9 min (180 atoms, 4 k-points) on 16 vCPUs (AMD EPYC), summing to 11 min.", "r²SCAN single point, 3 runs (36 atoms): from 21 s (24 k-points) to 30 s (36 k-points) on 4 vCPUs (AMD EPYC), summing to 81 s.", "r²SCAN relaxation in a fixed cell, 8 runs (cell with vacuum): from 42 s (72 atoms, 9 k-points, 6 steps) to 5.3 min (180 atoms, 4 k-points, 12 steps) on 16 vCPUs (AMD EPYC), summing to 16 min.", "r²SCAN single point with band energies, 4 runs (cell with vacuum): from 1.9 min (108 atoms, 9 k-points, bands at 20 k-points) to 5.5 min (180 atoms, 4 k-points, bands at 14 k-points) on 16 vCPUs (AMD EPYC), summing to 12 min.", "r²SCAN single point with band energies (36 atoms, 3×3×3 k-mesh, bands at 1 k-point): 17 s on 4 vCPUs (AMD EPYC).", "HSE06 single point (36 atoms, 3×3×3 k-mesh): 25 s on 16 vCPUs (AMD EPYC).", "HSE06 single point, 2 runs (72 atoms, 4 k-points, cell with vacuum): 26 to 31 min each on 16 vCPUs (AMD EPYC).", "Together these used 33 vCPU-hours.", "These runs were for 4 cuts of its faces together."]}}